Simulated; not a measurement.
{"formula": "CaTi2S4", "space_group": "P-1", "property": "altermagnetism and spin splitting", "method": {"name": "r²SCAN", "program": "dft", "known_error": "Its classing of a given order agreed with a second analysis for all 137 antiferromagnets in our tests, so it is as sure as the calculated order and structure."}, "notes": ["In the calculated order, spins are parallel out to 3.57 Å, and opposed in all of the Ti1–Ti1 pairs at 3.63 Å and in all of the Ti1–Ti2 pairs at 3.67 Å. An element's sites are numbered as they come in the structure. The real crystal's pattern can be another.", "The remaining notes are on the crystal's structure and ground state.", "Without a U, r²SCAN can turn an insulating sulfide or selenide with moments into a metal, as r²SCAN did GaV₄S₈ in our tests, though most such metals had no gap in HSE06 either.", "r²SCAN can give a metal moments that are too large, or that the real one lacks, and can choose the wrong order."], "structure": {"cell": {"a": 6.846, "b": 7.029, "c": 7.046, "alpha": 61.54, "beta": 74.97, "gamma": 75.31}, "sites": [["Ca", "1a", 0, 0, 0], ["Ca", "1g", 0, 0.5, 0.5], ["Ti", "2i", 0.496, 0.2584, 0.754], ["Ti", "2i", 0.4993, 0.2665, 0.2439], ["S", "2i", 0.2749, 0.619, 0.1158], ["S", "2i", 0.2845, 0.6231, 0.616], ["S", "2i", 0.2858, 0.1175, 0.6185], ["S", "2i", 0.2901, 0.1198, 0.1203]], "relaxed_in": "r²SCAN", "starting_structure": "a calculated one from the Materials Project"}, "values": {"is_altermagnet": false, "largest_spin_moment_within_a_sphere_μB": 0.7}, "ground_state": {"method": "r²SCAN", "program": "dft", "energy_above_hull_meV_per_atom": 52, "magnetic_order": "antiferromagnetic"}, "notes_on_the_results": {"notes": ["It isn't an altermagnet, since a translation takes one spin's atoms to the other's, which makes the two spins' bands the same at every k-point. None of the orders that were searched is one.", "The remaining notes are on the crystal's structure and ground state.", "The crystal's relaxation began in space group P2/m with 7 atoms in the primitive cell, and didn't keep that symmetry.", "Against the structure on which the magnetic orders were first compared, the lowest one's relaxation shifts atoms by up to 0.10 Å."]}}